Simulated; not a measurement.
{"formula": "CaAg2TiS4", "space_group": "I-42m", "property": "elastic stiffness", "method": {"name": "r²SCAN, from the stresses under strains of about 1% with the atoms relaxed, at 0 K", "program": "dft", "known_error": "In our tests of r²SCAN on semiconductors and insulators without moments, the bulk modulus was typically 6% from the measured one (167 crystals), and the shear modulus 4%, mostly too high (57)."}, "notes": ["The constants are the independent ones, in Voigt's notation, with x along a and y in the plane of a and b.", "The first three moduli are a polycrystal's, as Hill's means of Reuss's and Voigt's bounds, and they give the sound speeds and the Debye temperature. The hydrostatic bulk modulus is a single crystal's, in the limit of zero pressure. The minimum conductivity is Cahill's estimate of what vibrations alone would carry in the same solid fully disordered, at high temperature, and isn't the crystal's.", "An elastically stable crystal can still have unstable vibrations.", "The remaining notes are on the crystal's structure and ground state.", "r²SCAN puts Cu's and Ag's filled d levels too high, so such a compound's gap is typically 0.6 to 1.1 eV too narrow, and can close."], "values": {"bulk_modulus_GPa": 52.1, "shear_modulus_GPa": 8.7, "young_modulus_GPa": 24.6, "poisson_ratio": 0.42, "elastically_stable": true, "elastic_constants_GPa": {"C11": 75.2, "C12": 56.9, "C13": 48.2, "C33": 48.1, "C44": 12.4, "C66": 6.6}, "density_g_per_cm3": 3.7, "hydrostatic_bulk_modulus_GPa": 48.0, "bulk_modulus_bounds_GPa": [48.0, 56.1], "shear_modulus_bounds_GPa": [8.0, 9.3], "universal_anisotropy_index": 0.95, "bulk_over_shear_modulus": 6.01, "young_moduli_along_x_y_z_GPa": [24.2, 24.2, 12.9], "linear_compressibilities_along_x_y_z_per_TPa": [-0.06, -0.06, 20.9], "longitudinal_sound_speed_km_per_s": 4.15, "transverse_sound_speed_km_per_s": 1.53, "mean_sound_speed_km_per_s": 1.74, "debye_temperature_K": 179, "minimum_lattice_thermal_conductivity_W_per_m_K": 0.48}, "structure": {"cell": {"a": 6.052, "c": 10.598}, "sites": [["Ag", "4d", 0, 0.5, 0.25], ["Ca", "2a", 0, 0, 0], ["Ti", "2b", 0, 0, 0.5], ["S", "8i", 0.218, 0.218, 0.3775]], "relaxed_in": "r²SCAN", "starting_structure": "a calculated one from the Alexandria database"}, "ground_state": {"method": "r²SCAN", "program": "dft", "energy_above_hull_meV_per_atom": 69, "magnetic_order": "none"}, "run_times": {"this_property": ["r²SCAN relaxation in a fixed cell for the elastic constants, 2 runs (8 atoms, 5×5×5 k-mesh, 6 steps): 17 to 18 s each on 16 vCPUs (AMD EPYC).", "r²SCAN relaxation in a fixed cell for the elastic constants, 3 runs (8 atoms, 5×5×5 k-mesh): from 15 s (2 steps) to 31 s (5 steps) on 4 vCPUs (AMD EPYC), summing to 77 s.", "Together these used 14 vCPU-minutes."]}}